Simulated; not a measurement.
{"formula": "LaY2Al", "space_group": "Immm", "property": "relaxed structure and formation energy", "method": {"name": "r²SCAN", "program": "dft", "known_error": "On alloys and other crystals with few anions or none in our tests, it missed measured formation enthalpies by 0.05 eV per atom and volumes by 1.5% on average. Its competing phases and elements may have used any of our builds. Put on one zero, their energies agreed within 0.13 meV per atom in nine of ten, but about one magnetic run in fifty ended in another state."}, "notes": ["A learned potential took the relaxation's first steps, and DFT finished it. No distortion of lower symmetry was looked for, except any that an order of spins or orbitals brings, so the crystal may be unstable against one.", "In our tests the cohesive energies of 22 transition metals missed by 0.4 eV per atom on average, and a compound carries its elements' errors in proportion.", "The states at the Fermi level are averaged over about 0.1 eV.", "The formation energy is relative to double hcp La, hcp Y (ferromagnetic in r²SCAN, unlike the real metal; the moments lower that metal by about 40 meV per Y atom) and fcc Al."], "caution": "Some of these results are doubtful; see the notes after them.", "values": {"formation_energy_eV_per_atom": -0.193, "cohesive_energy_eV_per_atom": 4.13, "band_gap_eV": 0.0, "states_at_fermi_level_per_eV_per_atom": 1.01, "unenhanced_sommerfeld_coefficient_mJ_per_K2_per_mol_of_atoms": 2.37, "density_g_per_cm3": 4.7, "volume_Å3_per_atom": 30.33, "magnetic_order": "antiferromagnetic", "kind_of_order_is_decided_in_this_method": true, "net_moment_μB_per_formula_unit": 0.0, "dimensions_of_bonding": 3, "is_polar": false, "nearest_neighbours_Å": {"Y–Al": 3.09, "La–Al": 3.37}, "neighbours": {"La": "4 Al at 3.37 Å, 8 Y (4 at 3.69 and 4 at 3.81 Å) and 2 La at 3.81 Å", "Y": "2 Al at 3.09 Å (76° apart), 6 Y (4 at 3.48 and 2 at 3.81 Å) and 4 La (2 at 3.69 and 2 at 3.81 Å)", "Al": "4 Y at 3.09 Å and 4 La at 3.37 Å"}, "shortest_distances_of_other_pairs_Å": {"Al–Al": 3.81}, "energy_above_hull_meV_per_atom": null}, "structure": {"cell": {"a": 3.811, "b": 5.562, "c": 11.448}, "sites": [["La", "2a", 0, 0, 0], ["Y", "4j", 0.5, 0, 0.2879], ["Al", "2c", 0.5, 0.5, 0]], "relaxed_in": "r²SCAN", "before_relaxation": {"source": "a calculated one from the Alexandria database", "space_group": "Immm", "cell": {"a": 3.825, "b": 5.494, "c": 11.38}, "sites": [["La", "2a", 0, 0, 0], ["Y", "4j", 0.5, 0, 0.2867], ["Al", "2c", 0.5, 0.5, 0]]}}, "notes_on_the_results": {"notes": ["The energy above the hull has no value, since the competing phases weren't searched for spins that no one atom holds, which could lower them too. Nor were the elements, so the formation energy may be too low. Another structure of this formula, one from Alexandria in space group P4/mmm, lies 17 meV per atom below the crystal's state without spin.", "The spin density's absolute value adds up to 0.67 μB per formula unit, and the moments within atomic spheres, without their signs, to 0.18. Before it's relaxed, this state lies 1.5 meV per atom below the one without spin, and 1.4 on a finer k-mesh. DFT often gives a metal weak moments that the real one lacks, so this one's may not be real.", "In its magnetic order, a distortion strains the crystal by up to 0.2%, which is averaged out in the structure that is given."]}, "run_times": {"relaxation_and_ground_state": ["The learned potential PET-MAD, first guess at the structure, which DFT may not use (4 atoms): 15 s on 4 vCPUs (Intel Xeon).", "r²SCAN single point, 13 runs: from 6 s (4 atoms, 360 k-points, light settings) to 48 s (8 atoms, 180 k-points, spin-polarised, light settings) on 4 vCPUs, summing to 5.2 min.", "r²SCAN single point, 4 runs (8 atoms, spin-polarised, light settings): from 6 s to 15 s (both of those: 240 k-points) on 16 vCPUs, summing to 35 s.", "r²SCAN relaxation, 3 runs (4 atoms, 5 steps): from 10 s (320 k-points, spin-polarised) to 12 s (1,728 k-points) on 16 vCPUs, summing to 34 s.", "r²SCAN single point, 17 runs: from 8 s (4 atoms, 128 k-points, light settings) to 5.2 min (8 atoms, 972 k-points, spin-polarised) on 4 vCPUs (Intel Xeon), summing to 13 min.", "r²SCAN single point (8 atoms, 2,160 k-points, spin-polarised): 2.5 min on 16 vCPUs (Intel Xeon).", "r²SCAN relaxation (8 atoms, 972 k-points, spin-polarised, 5 steps): 3.1 min on 16 vCPUs (Intel Xeon).", "r²SCAN single point with band energies (8 atoms, 972 k-points, bands at 282 k-points, spin-polarised): 59 s on 16 vCPUs (Intel Xeon).", "Together these used 3.3 vCPU-hours."]}}